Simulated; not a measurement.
{"formula": "Sr3AtO7", "space_group": "Cm", "property": "electric field gradients and quadrupole couplings", "method": {"name": "r²SCAN", "program": "dft", "known_error": "In our tests on 74 crystals, none a known magnet or with a U, 83 quadrupole couplings lay typically 10% from the measured ones, but small ones can be far off, and in four salts with nearly degenerate d orbitals Fe's Mössbauer splittings were mostly 1.6 to 3 times too large."}, "notes": ["The gradients are for atoms at rest. Vzz is the tensor's principal value of largest size. A coupling is the size of eQVzz/h, for the isotope's tabulated quadrupole moment Q (Stone, IAEA, INDC(NDS)-0833, 2021). A site's number counts its element's sites in the structure's order.", "Spin–orbit coupling is left out, which can move the gradients at and beside At. In our tests it moved some heavy elements' by next to nothing, and Bi's in Bi₂Se₃ by over half.", "We haven't compared a gradient at At with measurement, so the known error doesn't cover it.", "The gradients are those of the magnetic state, whose order, uneven filling of the orbitals or slight distortion can give a site a gradient or an asymmetry that the structure's symmetry forbids. Where it makes a site's atoms differ, the largest is given. An NQR line leaves out the hyperfine field of that order, which would split it.", "The remaining notes are on the crystal's structure and ground state.", "Nearly all the compounds of At from which the hull is built are copies of like elements' compounds, so a missing competing phase is likelier than usual.", "Spin–orbit coupling, left out unless a result names it, is strong in At. In our r²SCAN tests it raised four astatides' formation energies by 0.2 eV per At atom, lowered KAtF₄'s by as much, and narrowed the astatides' gaps by up to 0.9 eV.", "Where the moments lie on non-metals, the gap in r²SCAN can be far narrower than a hybrid functional's.", "r²SCAN can choose the wrong magnetic order, or give one to a crystal that really has none."], "caution": "Some of these results are doubtful; see the notes after them.", "structure": {"cell": {"a": 8.293, "b": 8.046, "c": 6.388, "beta": 122.75}, "sites": [["Sr", "2a", 0, 0, 0], ["Sr", "4b", 0.0015, 0.2796, 0.5124], ["At", "2a", 0.4974, 0, 0.0088], ["O", "2a", 0.3427, 0, 0.1664], ["O", "2a", 0.6607, 0, 0.8622], ["O", "2a", 0.9847, 0, 0.6112], ["O", "4b", 0.149, 0.3143, 0.2453], ["O", "4b", 0.3435, 0.179, 0.7646]], "relaxed_in": "r²SCAN", "starting_structure": "a guess, made by putting other elements into another crystal's structure, with its cell estimated from like compounds, by learned potentials and a fit to DFT's volumes"}, "values": {"sites": {"Sr1": {"Vzz_1e21_V_per_m2": -10.8, "asymmetry": 0.28, "isotope": "87Sr", "quadrupole_coupling_size_MHz": 79.6, "highest_NQR_line_MHz": 13.2}, "Sr2": {"Vzz_1e21_V_per_m2": 5.58, "asymmetry": 0.93, "isotope": "87Sr", "quadrupole_coupling_size_MHz": 41.2, "highest_NQR_line_MHz": 6.36}, "At": {"Vzz_1e21_V_per_m2": 11.5, "asymmetry": 0.26}, "O1": {"Vzz_1e21_V_per_m2": 13.7, "asymmetry": 0.1, "Vzz_axis": "towards a neighbouring At", "isotope": "17O", "quadrupole_coupling_size_MHz": 8.51, "highest_NQR_line_MHz": 2.55}, "O2": {"Vzz_1e21_V_per_m2": 13.3, "asymmetry": 0.13, "Vzz_axis": "towards a neighbouring At", "isotope": "17O", "quadrupole_coupling_size_MHz": 8.26, "highest_NQR_line_MHz": 2.47}, "O3": {"Vzz_1e21_V_per_m2": 24.8, "asymmetry": 0.14, "Vzz_axis": "at 88° to its shortest bond (to Sr)", "isotope": "17O", "quadrupole_coupling_size_MHz": 15.3, "highest_NQR_line_MHz": 4.58}, "O4": {"Vzz_1e21_V_per_m2": 15.1, "asymmetry": 0.13, "Vzz_axis": "towards a neighbouring At", "isotope": "17O", "quadrupole_coupling_size_MHz": 9.35, "highest_NQR_line_MHz": 2.79}, "O5": {"Vzz_1e21_V_per_m2": 14.9, "asymmetry": 0.05, "Vzz_axis": "towards a neighbouring At", "isotope": "17O", "quadrupole_coupling_size_MHz": 9.23, "highest_NQR_line_MHz": 2.77}}}, "ground_state": {"method": "r²SCAN", "program": "dft", "energy_above_hull_meV_per_atom": 110, "magnetic_order": "ferromagnetic", "kind_of_order_is_decided_in_this_method": false}, "notes_on_the_results": {"notes": ["By Löwdin's projections, O3's p orbital along the axis of Vzz holds 1.03 electrons, and the two across it 1.79 each on average; O4's p orbital along the axis of Vzz holds 1.39 electrons, and the two across it 1.79 each on average; O5's p orbital along the axis of Vzz holds 1.39 electrons, and the two across it 1.79 each on average. These counts move charge from anions to cations, so they compare only between sites with like neighbours, and to about 0.03 electron. In our tests such counts followed large changes of a gradient, but not always those of about 10%.", "Where the asymmetry is near 1, Vzz's sign and axis say little.", "The remaining notes are on the crystal's structure and ground state.", "The magnetic order is undecided, since the lowest states are too close to rank with confidence.", "The gap depends on the order: in r²SCAN and on the same k-points, another state, with opposed spins and no net moment, has a gap that is 0.08 eV wider."]}, "run_times": {"this_property": ["r²SCAN single point with electric field gradients (11 atoms, 256 k-points, spin-polarised): 37 s on 16 vCPUs (Intel Xeon).", "r²SCAN single point (11 atoms, 256 k-points, spin-polarised): 37 s on 16 vCPUs (Intel Xeon).", "Together these used 20 vCPU-minutes."]}}